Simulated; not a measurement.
{"formula": "Ba4Ti11O26", "space_group": "P1", "property": "refractive index and optical absorption", "method": {"name": "r²SCAN by independent particles, moved to HSE06's gap, without excitons, local fields, phonons or spin–orbit coupling", "program": "dft", "known_error": "In our tests on 54 crystals with direct gaps over 1.2 eV, it missed the refractive index measured below the gap by 3% on average, while Abbe numbers were about a quarter too high, and absorption near the edge was often only half the measured."}, "notes": ["The onsets share the error of HSE06's gap. In our tests on 35 oxides of early transition metals to which it gave over 4 eV, HSE06's gap was always wider than the measured one, mostly an edge of absorption, by 1.0 eV on average.", "Coordinates of k are in the reciprocal axes of the conventional cell.", "The remaining notes are on the crystal's structure and ground state.", "In a wide-gap oxide of Ti, V, Nb, Ta, Mo or W, the gap in r²SCAN is typically 0 to 15% below the measured edge of absorption, by our tests."], "caution": "The crystal's structure or ground state is in some doubt; see the notes after the results.", "values": {"refractive_index_at_long_wavelengths": 2.11, "electronic_permittivity": 4.47, "refractive_index_at_589_nm": 2.18, "refractive_index_at_589_nm_by_polarisation": {"along a": 2.15, "at 17° from b": 2.18, "nearly perpendicular to the ab plane": 2.2}, "birefringence_at_long_wavelengths": 0.057, "birefringence_at_589_nm": 0.059, "abbe_number": 25, "onset_of_direct_absorption_at_1_per_μm_eV": 4.54, "onset_above_band_gap_eV": 0.08, "onset_of_direct_absorption_at_10_per_μm_eV": 4.82, "direct_absorption_at_589_nm_per_μm": 0, "efficiency_of_an_ideal_solar_cell_0.5_μm_thick_by_direct_absorption_percent": 0.0}, "structure": {"cell": {"a": 7.769, "b": 7.886, "c": 9.938, "alpha": 91.8, "beta": 113.01, "gamma": 104.22}, "sites": [["Ba", "1a", 0, 0, 0], ["Ba", "1a", 0.1627, 0.798, 0.4339], ["Ba", "1a", 0.5135, 0.9904, 0.0004], ["Ba", "1a", 0.6832, 0.7987, 0.4357], ["Ti", "1a", 0.041, 0.5591, 0.7904], ["Ti", "1a", 0.1557, 0.2394, 0.6748], ["Ti", "1a", 0.2349, 0.6603, 0.127], ["Ti", "1a", 0.3424, 0.4285, 0.4612], ["Ti", "1a", 0.3741, 0.3995, 0.0114], ["Ti", "1a", 0.4549, 0.1422, 0.3256], ["Ti", "1a", 0.5479, 0.5709, 0.7954], ["Ti", "1a", 0.6503, 0.2376, 0.6721], ["Ti", "1a", 0.843, 0.4253, 0.4583], ["Ti", "1a", 0.8507, 0.4028, 0.0109], ["Ti", "1a", 0.9528, 0.1406, 0.3227], ["O", "1a", 0.0328, 0.0519, 0.5282], ["O", "1a", 0.0934, 0.3872, 0.4763], ["O", "1a", 0.1059, 0.4229, 0.9874], ["O", "1a", 0.1617, 0.7554, 0.9326], ["O", "1a", 0.2218, 0.1618, 0.8493], ["O", "1a", 0.2239, 0.1773, 0.3409], ["O", "1a", 0.2826, 0.4999, 0.803], ["O", "1a", 0.3049, 0.5651, 0.3143], ["O", "1a", 0.3487, 0.9048, 0.2291], ["O", "1a", 0.3955, 0.2408, 0.1456], ["O", "1a", 0.4095, 0.3001, 0.6545], ["O", "1a", 0.4582, 0.6211, 0.115], ["O", "1a", 0.4684, 0.6308, 0.6014], ["O", "1a", 0.5314, 0.0482, 0.524], ["O", "1a", 0.5847, 0.3776, 0.4704], ["O", "1a", 0.5935, 0.4145, 0.9676], ["O", "1a", 0.6493, 0.78, 0.89], ["O", "1a", 0.7216, 0.1649, 0.8478], ["O", "1a", 0.7217, 0.1772, 0.3461], ["O", "1a", 0.7829, 0.4999, 0.8015], ["O", "1a", 0.812, 0.5632, 0.3306], ["O", "1a", 0.8547, 0.9266, 0.2346], ["O", "1a", 0.8853, 0.2496, 0.1446], ["O", "1a", 0.9158, 0.3058, 0.6661], ["O", "1a", 0.973, 0.6416, 0.6161], ["O", "1a", 0.982, 0.6253, 0.115]], "relaxed_in": "r²SCAN", "starting_structure": "a calculated one from the Materials Project"}, "ground_state": {"method": "r²SCAN", "program": "dft", "energy_above_hull_meV_per_atom": 35, "magnetic_order": "none"}, "notes_on_the_results": {"notes": ["Every transition is moved up by 1.20 eV, which makes the least direct gap 4.49 eV, as in HSE06. The band gap in HSE06 is 4.46 eV, and without phonons nothing is absorbed between the two.", "The transition across r²SCAN's least direct gap, at the zone-boundary point k = (0, 0.5, −0.5), is weak: its Kane energy 2|p|²/m is 0.04 eV, as a mean over polarisations. The first transition at that point whose mean Kane energy is 1 eV or more lies 1.25 eV higher.", "Some polarisation reaches 1 per μm at 4.49 eV, and at 4.60 eV all of them do, a spread of 0.11 eV. The first polarisation lies at 4° from a and the last at 25° from b, 90° apart.", "Up to 11 eV, the mean ε₂, smoothed, has peaks of 6.3 at 6.5 eV and 5.4 at 9.3 eV.", "The remaining notes are on the crystal's structure and ground state.", "Another structure of this formula, one from the Materials Project in space group P1 too but with its atoms arranged differently, lies 12 meV per atom below the crystal."]}, "run_times": {"this_property": ["HSE06 single point with band energies (41 atoms, 12 k-points, bands at 8 k-points): 2.3 min on 16 vCPUs (AMD EPYC).", "r²SCAN single point with independent-particle optics, 2 runs (41 atoms, 45 k-points): 87 s (1 k-point for the optics, 138 empty bands) and 32 min (193 empty bands) on 16 vCPUs (AMD EPYC).", "Together these used 9.6 vCPU-hours."]}}